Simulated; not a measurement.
{"formula": "SrSe3", "space_group": "P-42_1m", "property": "orbital make-up of the electronic states", "method": {"name": "r²SCAN+rVV10, with Löwdin's projections of the states", "program": "our DFT code", "known_error": "In our tests on 61 crystals, our DFT code and VASP agreed within 0.05 eV on a centre and 1 point on a share nine times in ten, but another choice of orbitals often changes a share by 10 to 60% of itself, and typically moves a centre by 0.1 eV, or by 0.3 for an early metal's d and 0.7 for a metal's p."}, "notes": ["Our DFT code projects the states on free atoms' orbitals, made orthogonal by Löwdin's method, and our own script averages over energy, so counts and shares are approximate.", "A shell's centre is the mean energy of the middle 80% of its filled states, over all its element's atoms, and its marks are the means around their 10% and 90% points. Its count includes its share of the bonds, so a formally empty shell has one too.", "Energies are from the valence-band top, and states are counted down to −17 eV. A shell may have gaps between its marks, so its centre is a mean and needn't be a level. Weight in a distant band can pull a mark far out, and the centre too.", "The shares of the highest filled and the lowest empty state are means over any states that are degenerate with them. Those within 0.3 eV can differ, since a flatter band nearby can outweigh that state.", "The rest of the states lies in shells that aren't named, such as most elements' outer s, or in no orbital, as between the atoms. Most metals' empty p shells aren't projected on, so their neighbours' counts and shares take in part of that weight.", "The empty d shell of Sr is projected on for the shares, and not for the counts.", "The d shell of Sr is wide enough to take in part of the neighbours' states, so its weight in the filled states can be too high.", "These states are calculated without spin–orbit coupling, which would split Se 4p.", "The remaining notes are on the crystal's structure and ground state.", "The gap in r²SCAN+rVV10 is typically 20 to 30% too narrow, by our tests."], "caution": "The crystal's structure or ground state is in some doubt; see the notes after the results.", "values": {"filled_shells": {"Se 4p": {"electrons_per_atom": 4.5, "centre_eV": -2.56, "lower_mark_eV": -5.7, "upper_mark_eV": -0.5}}, "shares_within_0.3_eV_of_the_valence_band_top_percent": {"Se 4p": 91, "Sr 4d": 7, "the rest": 2}, "shares_within_0.3_eV_of_the_conduction_band_bottom_percent": {"Se 4p": 76, "Sr 4d": 10, "the rest": 14}, "shares_of_the_highest_filled_state_percent": {"Se 4p": 92, "Sr 4d": 7, "the rest": 1}, "shares_of_the_lowest_empty_state_percent": {"Se 4p": 73, "Sr 4d": 12, "the rest": 15}}, "structure": {"cell": {"a": 7.146, "c": 4.016}, "sites": [["Sr", "2a", 0, 0, 0], ["Se", "2c", 0, 0.5, 0.1587], ["Se", "4e", 0.1972, 0.6972, 0.4877]], "relaxed_in": "r²SCAN+rVV10", "starting_structure": "a calculated one from the Alexandria database"}, "ground_state": {"method": "r²SCAN+rVV10", "program": "our DFT code", "energy_above_hull_meV_per_atom": 32, "magnetic_order": "none"}, "notes_on_the_results": {"notes": ["The remaining notes are on the crystal's structure and ground state.", "Learned potentials relaxed some other structures of this formula and put them higher, and DFT didn't calculate them, so one may still be lower."]}, "run_times": {"this_property": ["Our DFT code, r²SCAN+rVV10 single point with density of states, 2 runs (8 atoms, 96 k-points, 896-point k-mesh for the density of states): 20 to 22 s each on 16 vCPUs (AMD EPYC).", "Of these, the runs added for the analysis of the shells (methods run: r²SCAN+rVV10) used 5.3 vCPU-minutes.", "Of these, the runs added for the analysis of the band edges (methods run: r²SCAN+rVV10) used 5.9 vCPU-minutes.", "A calculation may also rest on runs that weren't added for it."]}}